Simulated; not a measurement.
{"formula": "Ba2Mn2TiSi2O9(PO4)", "space_group": "P-1", "property": "band gap", "method": {"name": "HSE06, without phonons or spin–orbit coupling", "program": "dft", "known_error": "In our tests on 44 magnetic insulators of 3d metals, HSE06 missed the measured gap, mostly an edge of absorption, by 0.7 eV on average, and was usually too wide."}, "notes": ["HSE06 can hold up moments and open a false gap in a compound that is really a metal, as many with one d electron or a mixed valence are.", "Coordinates of k are in the reciprocal axes of the conventional cell.", "The remaining notes are on the crystal's structure and ground state.", "r²SCAN+U can choose the wrong magnetic order, or give one to a crystal that really has none."], "caution": "The crystal's structure or ground state is in some doubt; see the notes after the results.", "values": {"band_gap_eV": 1.6, "gap_type": "direct", "valence_top_at": "zone-boundary point k = (0.5, 0, 0.5)", "conduction_bottom_at": "zone-boundary point k = (0.5, 0, 0.5)", "least_direct_gap_eV": 1.6, "sizes_of_the_largest_moments_within_atomic_spheres_μB": {"Mn": 4.09}}, "structure": {"cell": {"a": 5.415, "b": 7.042, "c": 14.727, "alpha": 84.31, "beta": 88.05, "gamma": 89.78}, "sites": [["Ba", "2i", 0.2359, 0.3466, 0.6627], ["Ba", "2i", 0.2603, 0.1744, 0.3994], ["Mn", "1a", 0, 0, 0], ["Mn", "1c", 0, 0.5, 0], ["Mn", "2i", 0.4835, 0.2479, 0.9976], ["Ti", "2i", 0.2256, 0.798, 0.7975], ["Si", "2i", 0.2786, 0.4886, 0.1851], ["Si", "2i", 0.2809, 0.9309, 0.1889], ["P", "2i", 0.2509, 0.7198, 0.4782], ["O", "2i", 0.0241, 0.836, 0.4441], ["O", "2i", 0.0223, 0.392, 0.2232], ["O", "2i", 0.0266, 0.0118, 0.2299], ["O", "2i", 0.1313, 0.2592, 0.9571], ["O", "2i", 0.2232, 0.7796, 0.9172], ["O", "2i", 0.24, 0.6999, 0.5842], ["O", "2i", 0.2555, 0.5286, 0.4371], ["O", "2i", 0.281, 0.7021, 0.2177], ["O", "2i", 0.3011, 0.5027, 0.0722], ["O", "2i", 0.2999, 0.9693, 0.0759], ["O", "2i", 0.4752, 0.9914, 0.7671], ["O", "2i", 0.4803, 0.6141, 0.7719], ["O", "2i", 0.4844, 0.8349, 0.445]], "relaxed_in": "r²SCAN+U (U = 1.7 eV on Mn and 1.4 eV on Ti)", "starting_structure": "a calculated one from the Materials Project"}, "ground_state": {"method": "r²SCAN+U", "program": "dft", "energy_above_hull_meV_per_atom": 30, "band_gap_eV": 0.57, "magnetic_order": "ferromagnetic", "kind_of_order_is_decided_in_this_method": false}, "notes_on_the_results": {"notes": ["Both edges belong to the majority spin.", "The conduction bands are as low at the zone-boundary point k = (0.5, 0, 0), to within 0.01 eV.", "The remaining notes are on the crystal's structure and ground state.", "The magnetic order is undecided, since the lowest states are too close to rank with confidence."]}, "run_times": {"this_property": ["HSE06 single point with band energies (42 atoms, 18 k-points, bands at 6 k-points, spin-polarised): 65 s on 32 vCPUs (AMD EPYC)."]}}